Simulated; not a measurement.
{"formula": "InTeSe3", "space_group": "P2_1/m", "property": "Seebeck coefficient against doping and temperature", "of": {"carriers": "holes"}, "method": {"name": "Boltzmann equation at a constant relaxation time, on HSE06's bands with spin–orbit coupling, as our own script fitted them to its levels and r²SCAN's", "program": "The DFT code and BoltzTraP2 26.3.1", "known_error": "In our tests on five undoped semimetals at 300 K, it had the wrong sign in two, and missed the measured coefficients by 8 to 79 μV/K, while it gave another, Fe₂VAl, a false gap of about 1 eV. In later tests with the DFT code on ScAs and WSi₂, whose bands overlap by over 1 eV, it had the right signs, and missed their small coefficients by up to 7 μV/K. Our only test on a doped crystal whose bands overlap by over 0.1 eV in r²SCAN was Cu₃SbSe₄, which is really a semiconductor, and there it missed measured coefficients by up to 370 μV/K. Our checks add no k-points between the lines that a note describes, so a value can occasionally be off by several times what they show, above all where many bands cross near an edge, as in a supercell."}, "notes": ["Each mass is that of one parabolic band with as many holes and the same conductivity or Seebeck coefficient. Those are of the holes alone, and count the undoped crystal's own among them.", "While one sign of carrier conducts, the coefficient depends on how the relaxation time changes with energy, and not on its length. The second set of values has scattering in proportion to the density of states, which in doped crystals missed measurements by more, nearly always falling short, and sometimes had the wrong sign. Among undoped semimetals it had the measured sign in CoSi, NbP, NbAs, TaAs and ScAs, but on r²SCAN's bands not in Fe₂VAl.", "Doping only moves the Fermi level in the static crystal's bands, which is crude at 10²¹ per cm³. Phonon drag and polarons are left out, and whether the crystal can be so doped or so heated isn't calculated."], "caution": "Some of these results are doubtful; see the notes after them.", "structure": {"cell": {"a": 6.949, "b": 3.885, "c": 10.322, "beta": 92}, "sites": [["In", "2e", 0.2238, 0.25, 0.0188], ["Te", "2e", 0.3395, 0.25, 0.6468], ["Se", "2e", -0.0731, 0.25, 0.8403], ["Se", "2e", 0.5812, 0.25, 0.142], ["Se", "2e", 0.7505, 0.25, 0.5205]], "relaxed_in": "r²SCAN+rVV10", "starting_structure": "a calculated one from the Alexandria database"}, "values": {"net_doping_per_cm3": [1e+18, 1e+19, 1e+20, 1e+21], "seebeck_coefficient_microvolt_per_K": {"300 K": [1, 1, 3, 21], "600 K": [6, 6, 10, 36], "900 K": [13, 13, 17, 43]}, "seebeck_coefficient_with_scattering_by_density_of_states_microvolt_per_K": {"300 K": [-4, -5, -8, -7], "600 K": [-12, -12, -14, -22], "900 K": [-17, -17, -19, -32]}, "seebeck_coefficient_by_axis_microvolt_per_K": {"best conducting": {"300 K": [0, 0, 0, 10], "600 K": [0, 0, 1, 15], "900 K": [0, 1, 2, 15]}, "second": {"300 K": [4, 4, 5, 51], "600 K": [11, 12, 13, 94], "900 K": [23, 23, 25, 113]}, "third": {"300 K": [null, null, null, 23], "600 K": [192, 194, 205, 48], "900 K": [222, 222, 222, 70]}}, "conductivity_over_relaxation_time_1e18_per_ohm_m_s": {"300 K": [34, 34, 34, 47], "600 K": [34, 34, 35, 48], "900 K": [36, 36, 36, 47]}, "conductivity_over_relaxation_time_by_axis_1e18_per_ohm_m_s": {"best conducting": {"300 K": [83, 83, 83, 91], "600 K": [84, 84, 84, 93], "900 K": [85, 85, 86, 93]}, "second": {"300 K": [17, 17, 17, 30], "600 K": [17, 17, 17, 30], "900 K": [17, 17, 18, 29]}, "third": {"300 K": [null, null, null, 20], "600 K": [2.3, 2.3, 3.2, 20], "900 K": [4.3, 4.4, 5.5, 20]}}, "undoped_seebeck_coefficient_microvolt_per_K": {"300 K": 1, "600 K": 6, "900 K": 13}, "undoped_seebeck_coefficient_with_scattering_by_density_of_states_microvolt_per_K": {"300 K": -4, "600 K": -12, "900 K": -17}, "undoped_seebeck_coefficient_by_axis_microvolt_per_K": {"best conducting": {"300 K": 0, "600 K": 0, "900 K": 0}, "second": {"300 K": 4, "600 K": 11, "900 K": 23}, "third": {"300 K": null, "600 K": 191, "900 K": 222}}, "undoped_conductivity_over_relaxation_time_1e18_per_ohm_m_s": {"300 K": 34, "600 K": 34, "900 K": 36}, "undoped_conductivity_over_relaxation_time_by_axis_1e18_per_ohm_m_s": {"best conducting": {"300 K": 83, "600 K": 84, "900 K": 85}, "second": {"300 K": 17, "600 K": 17, "900 K": 17}, "third": {"300 K": null, "600 K": 2.3, "900 K": 4.3}}, "undoped_carriers_of_each_sign_per_cm3": {"300 K": 2.3e+20, "600 K": 2.5e+20, "900 K": 2.9e+20}, "fermi_level_below_the_valence_band_top_eV": {"300 K": [0.21, 0.22, 0.25, 0.46], "600 K": [0.21, 0.21, 0.24, 0.44], "900 K": [0.2, 0.2, 0.23, 0.42]}, "conductivity_mass_in_electron_masses": {"300 K": [0.41, 0.42, 0.45, 0.64], "600 K": [0.44, 0.44, 0.47, 0.67], "900 K": [0.49, 0.5, 0.52, 0.74]}, "seebeck_mass_in_electron_masses": {"300 K": [0.4, 0.4, 0.45, 1.0], "600 K": [0.49, 0.5, 0.54, 0.96], "900 K": [0.59, 0.59, 0.63, 0.9]}, "highest_power_factor_over_relaxation_time_1e10_W_per_m_K2_s": {"300 K": 2.0, "600 K": 6.2, "900 K": 8.7}, "doping_at_that_power_factor_per_cm3": {"300 K": 1e+21, "600 K": 1e+21, "900 K": 1e+21}, "seebeck_coefficient_at_that_power_factor_microvolt_per_K": {"300 K": 21, "600 K": 36, "900 K": 43}, "overlap_of_these_bands_eV": 0.5}, "ground_state": {"method": "r²SCAN+rVV10", "program": "dft", "energy_above_hull_meV_per_atom": 63, "magnetic_order": "none"}, "notes_on_the_results": {"notes": ["The bands are r²SCAN's, corrected by a fit to HSE06's own levels at 38 k-points. Near the edges the fit misses a point that is left out of it by about 4 meV, on average.", "The bands have an overlap of 0.50 eV, against an overlap of 0.44 eV in r²SCAN with spin–orbit coupling. A narrow gap or an overlap can change much with the method, and these results with it. HSE06 was made self-consistent on a thin k-mesh, which can widen a narrow gap by about 0.05 eV.", "Within 0.3 eV of their top, the valence bands have maxima at the zone-boundary point k = (0, 0.5, 0) (one valley) and at a point near k = (0.5, 0.18, −0.5) (2 valleys, 0.28 eV lower). Here k is in the reciprocal axes of the conventional cell. Valleys with a barrier of under 15 meV between them count as one. Where two bands cross, the interpolation can make the crossing look like a valley.", "The sums count the calculated bands' states within 1.2 eV of the band edges, with BoltzTraP2's limit on the Fermi function's argument (fd._FD_XMAX) set to 60. For the second set, our script finds the mean squared velocity at each energy in bins of 0.005 meV, on up to eight randomly shifted k-meshes.", "BoltzTraP2 interpolated the bands from 1,476 k-points that symmetry leaves distinct, and misses further points near the edges by about 3 meV. The crystal's lattice planes lie up to 10.3 Å apart, so each k-point near a band edge was put on a line of 12 across the zone, at right angles to those planes. As a check, the sums were repeated with lines of half as many, and with a Fourier series that is smoother from one line to the next, and on a coarser mesh of the interpolated bands, each time with other random shifts. That changes the given tables of Seebeck coefficients and conductivities by 1% or less, with a coefficient's size taken as at least 86 μV/K and at most 500. The values along an axis are null wherever it conducts under 2% as well as the best, since the fit's errors of a few meV can exceed the bands' own dispersion along it.", "If the real crystal has a gap, even HSE06 may leave it too narrow or closed, since the structure was relaxed without one, which can move the bonds that set it.", "The undoped crystal's own electrons and holes change the coefficient by 10 μV/K or more up to 10²⁰ per cm³ at 300 K, up to 10²¹ at 600 K and up to 10²¹ at 900 K, and the second set's often at heavier doping and lower temperature too. Those values hang on the overlap, and on giving electrons and holes the same relaxation time.", "The undoped values hang on the overlap, and the coefficient above all on the assumption that electrons and holes have the same relaxation time. At 300, 600 and 900 K the two sets disagree even in its sign, so the bands alone don't settle it.", "The values without an axis are for grains of all orientations side by side. In so low a symmetry the axes are the conductivity's principal ones, which are found anew at each doping and temperature. It can conduct under 5% as well along the third as it does at best, so the coefficient there is of little use, and a few carriers of the other sign can set it.", "The highest power factor is sought among the dopings of 10¹⁷ to 10²¹ per cm³ that give the coefficient the carriers' own sign, and leave the Fermi level within 0.5 eV of the overlap. At 300, 600 and 900 K it is still rising at one of those limits. At 300, 600 and 900 K its coefficient is under 100 μV/K in size, so the carriers' own conduction of heat would leave a poor thermoelectric.", "The remaining notes are on the crystal's structure and ground state.", "The crystal's relaxation moved far from the starting structure."]}, "run_times": {"this_property": ["r²SCAN single point (10 atoms, 36 k-points): 10 s on 4 vCPUs (AMD EPYC).", "r²SCAN single point (10 atoms, 336 k-points): 14 s on 16 vCPUs (AMD EPYC).", "r²SCAN single point with band energies, 3 runs (10 atoms, 168 k-points): from 9 s (bands at 20 k-points) to 17 s (bands at 252 k-points) on 16 vCPUs (AMD EPYC), summing to 38 s.", "r²SCAN+SOC single point with band energies, 12 runs (10 atoms, 192 k-points): from 28 s (bands at 8 k-points) to 56 s (bands at 81 k-points) on 16 vCPUs (AMD EPYC), summing to 9.1 min.", "Gaussian-process model of a hybrid's correction to the bands, 3 runs: 1 to 2 s each on 4 vCPUs (Intel Xeon), summing to 4 s.", "HSE06+SOC single point with band energies, 3 runs (10 atoms, 18 k-points, light settings): from 73 s (bands at 12 k-points) to 1.7 min (bands at 9 k-points) on 32 vCPUs (AMD EPYC), summing to 4.2 min.", "r²SCAN+SOC single point with band energies, 8 runs (10 atoms, 192 k-points, bands at 93 k-points): 93 s to 7.0 min each on 16 vCPUs (Intel Xeon), summing to 24 min.", "BoltzTraP2, band interpolation and Boltzmann transport, 4 runs (10 atoms, 12 bands): from 39 s to 97 s (both of those: 1,476 irreducible k-points) on 4 vCPUs (AMD EPYC), summing to 4.5 min.", "BoltzTraP2, band interpolation and search for valleys (10 atoms, 12 bands, 738 irreducible k-points): 22 s on 4 vCPUs (AMD EPYC).", "Together these used 12 vCPU-hours."]}}